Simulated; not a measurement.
{"formula": "Sr4SnSbO", "space_group": "Cmcm", "property": "orbital make-up of the electronic states", "method": {"name": "r²SCAN+rVV10, with Löwdin's projections of the states", "program": "our DFT code", "known_error": "In our tests on 61 crystals, our DFT code and VASP agreed within 0.05 eV on a centre and 1 point on a share nine times in ten, but another choice of orbitals often changes a share by 10 to 60% of itself, and typically moves a centre by 0.1 eV, or by 0.3 for an early metal's d and 0.7 for a metal's p."}, "notes": ["Our DFT code projects the states on free atoms' orbitals, made orthogonal by Löwdin's method, and our own script averages over energy, so counts and shares are approximate.", "A shell's centre is the mean energy of the middle 80% of its filled states, over all its element's atoms, and its marks are the means around their 10% and 90% points. Its count includes its share of the bonds, so a formally empty shell has one too.", "What a shell has below the lowest energy that is counted, as in the 2s bands of N, O and F, is left out, so its count can be short.", "Energies are from the Fermi level, and states are counted down to −12 eV, or −17 for Sn 5s and Sb 5s. A shell may have gaps between its marks, so its centre is a mean and needn't be a level. Weight in a distant band can pull a mark far out, and the centre too.", "Densities of states are of both spins, and are converged to about 5%, except beside narrow peaks and in dips. Those at the Fermi level are averaged over about 0.1 eV, so beside a steep edge they take in its tail.", "The rest of the states lies in shells that aren't named, such as most elements' outer s, or in no orbital, as between the atoms. Most metals' empty p shells aren't projected on, so their neighbours' counts and shares take in part of that weight.", "The empty d shell of Sr is projected on for the shares, and not for the counts.", "The d shell of Sr is wide enough to take in part of the neighbours' states, so its weight at the Fermi level can be too high.", "These states are calculated without spin–orbit coupling, which would split Sb 5p and Sn 5p."], "caution": "The crystal's structure or ground state is in some doubt; see the notes after the results.", "values": {"filled_shells": {"Sn 5s": {"electrons_per_atom": 1.7, "centre_eV": -6.39, "lower_mark_eV": -6.7, "upper_mark_eV": -5.7}, "Sn 5p": {"electrons_per_atom": 4.1, "centre_eV": -0.71, "lower_mark_eV": -1.8, "upper_mark_eV": -0.2}, "Sb 5s": {"electrons_per_atom": 1.8, "centre_eV": -8.31, "lower_mark_eV": -8.5, "upper_mark_eV": -7.9}, "Sb 5p": {"electrons_per_atom": 4.9, "centre_eV": -1.43, "lower_mark_eV": -2.1, "upper_mark_eV": -0.6}, "O 2p": {"electrons_per_atom": 5.4, "centre_eV": -3.28, "lower_mark_eV": -3.8, "upper_mark_eV": -2.5}}, "states_at_the_fermi_level_per_eV_per_atom": 0.48, "mean_states_per_eV_per_atom_in_ranges_from_the_fermi_level": {"−1.5 to 0 eV": 0.7, "−0.3 to 0 eV": 0.4, "0 to 0.3 eV": 0.41, "0 to 1.5 eV": 0.098}, "shares_at_the_fermi_level_percent": {"Sn 5p": 58, "Sr 4d": 26, "Sb 5p": 10, "O 2p": 1, "the rest": 5}, "states_at_the_fermi_level_per_eV_per_atom_of_its_element": {"Sr 4d": 0.22, "Sn 5s": 0.014, "Sn 5p": 1.95, "Sb 5s": 0.003, "Sb 5p": 0.32, "O 2p": 0.026}}, "structure": {"cell": {"a": 7.089, "b": 17.127, "c": 7.068}, "sites": [["Sr", "4c", 0, 0.0805, 0.25], ["Sr", "4c", 0, 0.4137, 0.25], ["Sr", "8d", 0.25, 0.25, 0], ["Sn", "4c", 0, 0.6115, 0.25], ["Sb", "4c", 0, 0.8856, 0.25], ["O", "4c", 0, 0.2548, 0.25]], "relaxed_in": "r²SCAN+rVV10", "starting_structure": "a calculated one from the Alexandria database"}, "ground_state": {"method": "r²SCAN+rVV10", "program": "our DFT code", "energy_above_hull_meV_per_atom": 99, "magnetic_order": "antiferromagnetic", "kind_of_order_is_decided_in_this_method": false}, "notes_on_the_results": {"notes": ["Within 1.5 eV of the Fermi level the density of states, per eV and atom and averaged over about 0.1 eV, is highest (1.18) at −0.50 eV. It stays above half of that from −0.88 to −0.28 eV. Unaveraged, it is under 0.002, as in a gap or a very light band, from about +0.53 to +1.23 eV.", "The remaining notes are on the crystal's structure and ground state.", "The magnetic order is undecided, since the lowest states are too close to rank with confidence. DFT often gives a metal weak moments that the real one lacks, so this one's may not be real."]}, "run_times": {"this_property": ["Our DFT code, r²SCAN+rVV10 single point with density of states, 2 runs (28 atoms, 75 k-points, 400-point k-mesh for the density of states, spin-polarised): 2.8 to 4.0 min each on 16 vCPUs.", "Of these, the runs added for the analysis of the shells (methods run: r²SCAN+rVV10) used 45 vCPU-minutes.", "Of these, the runs added for the analysis of the Fermi level (methods run: r²SCAN+rVV10) used 63 vCPU-minutes.", "A calculation may also rest on runs that weren't added for it."]}}